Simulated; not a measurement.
{"material": "amorphous Al₇₆Si₂₄ oxynitride with 23% N", "family": "amorphous high-κ oxides", "design": {"base": "Al", "second": "Si", "second_percent": 24, "third": null, "third_percent": 0, "fourth": null, "fourth_percent": 0, "nitrogen": 23}, "nominal_atomic_percent": {"Al": 30.98, "N": 13.62, "O": 45.61, "Si": 9.78}, "method": "One cell of this glass, which learned potentials quenched from the melt and DFT then relaxed. One cell's values scatter about the glass's. Springs kept the hot anions from pairing. So fast a quench leaves more disorder than a real glass has, and the composition may really crystallise or unmix. VASP then calculated the cells in r²SCAN+rVV10 at one k-point, without spin. A cell counts as relaxed if no force is over 0.15 eV/Å. A learned potential proposes how the ions follow a strain or a field, and directions in which it slides are pinned. That can leave one cell's modulus a fifth too high. The moduli are Voigt's averages, an upper bound. Neighbours are counted within 1.32 times the cation's usual distance to its three nearest anions, and their means are over the cations. The mean bond length averages each kind of bond's median. The formation energy is from the elements' crystals and molecules, whose runs had their own cutoff and k-meshes, with no correction. The electrons' responses are plain r²SCAN's. The spectrum is of independent electrons on a finer mesh, with the empty bands raised by HSE06's shift. Tauc's line is fitted where α is 30,000 to 200,000 per cm, and no gap is given where it ends well below the cells' lowest transitions. The index is at 633 nm, from ε∞ in a finite field, with that spectrum's dispersion.", "check_against_measurements": {"summary": "Against measurements on dense films and bulk glasses of oxides and oxynitrides, this method's mean error, and its root-mean-square error in a change, were: density 1% low and 5% (45 cases); Young's modulus 18% low and 21% (29 cases); index 1% high and 3% (34 cases); dielectric constant κ 3% low and 37% (76 cases); Tauc gap 13% low and 23% (31 cases, and 1 with no value). Over amorphous materials of all sorts, they were 1% high and 2% for 50 bond lengths, and 1% high and 13% for 53 coordination numbers. No formation energy or thermal conductivity was compared.", "properties": {"density": {"bar": "met", "least_change_taken_as_resolved": "12%"}, "Young's modulus": {"bar": "missed, with an error in a change of 21% (23% among films), against a bar of 11% and 64% for predicting no change", "least_change_taken_as_resolved": "26%"}, "refractive index": {"bar": "missed, with an error in a change of 4.1% among films, against a bar of 3.5% and 19% for predicting no change", "least_change_taken_as_resolved": "7%"}, "dielectric constant κ": {"bar": "missed, with an error in a change of 37% (45% among films), against a bar of 15% and 90% for predicting no change", "least_change_taken_as_resolved": "57%"}, "Tauc gap": {"bar": "missed, with an error in a change of 23%, against a bar of 9% and 39% for predicting no change", "least_change_taken_as_resolved": "26%"}, "mean bond length": {"bar": "missed, with an error in a change of 2.7% among films, against a bar of 2% and 22% for predicting no change", "least_change_taken_as_resolved": "4%"}, "mean coordination number": {"bar": "missed, with an error in a change of 13% (15% among films), against a bar of 10% and 69% for predicting no change", "least_change_taken_as_resolved": "17%"}}}, "atoms_in_the_cell": {"Al": 32, "N": 14, "O": 47, "Si": 10}, "density_g_per_cm3": 2.984, "youngs_modulus_gpa": 159.052, "mean_coordination": 4.333, "mean_bond_length_angstrom": 1.797, "formation_energy_ev_per_atom": -2.635, "static_dielectric_constant": 9.061, "refractive_index": 1.739, "tauc_gap_ev": 5.167, "bulk_modulus_gpa": 114.753, "shear_modulus_gpa": 62.669, "electronic_dielectric_constant": 2.966, "hse06_gap_between_levels_at_gamma_ev": 4.068, "failures": [], "structure_from_the_learned_potential": {"cubic_cell_side_angstrom": 10.529, "positions_angstrom": {"Al": [[7.488, 5.303, 4.618], [3.635, 1.381, 4.838], [10.482, 5.981, 5.077], [6.174, 1.368, 0.146], [9.389, 3.707, 6.869], [1.315, 3.409, 8.857], [9.425, 9.906, 8.579], [8.024, 6.771, 2.139], [1.584, 0.718, 10.265], [5.294, 3.597, 3.257], [6.174, 0.024, 2.647], [4.499, 9.389, 5.574], [5.78, 8.004, 3.651], [5.98, 6.744, 9.921], [0.305, 6.488, 1.366], [3.388, 6.125, 9.235], [3.221, 6.714, 4.709], [2.79, 8.957, 3.305], [7.006, 2.064, 4.707], [0.928, 2.761, 1.664], [8.615, 2.68, 9.222], [3.874, 8.942, 10.079], [5.362, 6.483, 6.588], [2.682, 0.305, 7.633], [8.223, 6.418, 6.998], [7.049, 9.015, 0.457], [1.188, 8.638, 8.65], [6.349, 4.454, 8.008], [1.312, 9.354, 5.431], [8.63, 1.185, 1.886], [5.364, 1.523, 7.42], [3.502, 4.192, 6.957]], "N": [[2.898, 8.529, 5.146], [4.094, 0.476, 6.481], [4.313, 6.615, 0.248], [4.978, 0.951, 1.492], [2.567, 4.658, 8.482], [6.811, 5.43, 6.405], [3.314, 9.146, 1.345], [9.258, 5.108, 4.018], [2.829, 3.059, 5.522], [7.65, 2.619, 0.224], [9.672, 7.549, 2.309], [9.145, 10.0, 6.694], [4.038, 7.385, 3.162], [9.724, 2.582, 2.287]], "O": [[5.683, 3.884, 1.607], [5.645, 8.706, 9.859], [9.042, 9.468, 4.1], [5.448, 7.906, 5.658], [10.084, 8.068, 8.359], [7.418, 7.178, 0.489], [3.242, 0.236, 3.471], [6.846, 3.753, 4.126], [8.143, 4.93, 1.618], [1.488, 0.762, 5.385], [5.039, 3.342, 7.4], [0.327, 3.324, 5.988], [1.777, 1.901, 7.727], [1.015, 9.236, 3.48], [6.497, 4.897, 9.853], [0.277, 4.748, 1.735], [2.673, 7.83, 9.11], [1.987, 3.126, 3.004], [9.769, 10.352, 1.79], [3.969, 4.655, 3.696], [8.1, 7.625, 5.784], [6.719, 1.031, 6.332], [9.68, 5.491, 6.651], [6.556, 8.809, 2.199], [2.053, 0.98, 1.391], [3.846, 5.744, 6.088], [8.644, 2.242, 5.812], [0.084, 7.885, 5.509], [10.11, 3.412, 8.552], [1.964, 6.855, 1.549], [7.337, 0.2, 0.871], [6.861, 6.564, 3.5], [3.018, 10.503, 9.367], [7.847, 6.788, 8.636], [8.478, 9.028, 9.829], [7.823, 3.526, 7.901], [5.681, 1.208, 9.048], [8.657, 1.077, 8.411], [7.449, 1.113, 3.278], [0.45, 10.153, 9.49], [1.56, 9.549, 7.219], [1.179, 2.49, 10.361], [5.493, 9.769, 4.14], [1.707, 5.556, 4.553], [5.144, 2.078, 4.236], [5.073, 6.244, 8.327], [10.081, 6.563, 10.32]], "Si": [[9.463, 4.218, 2.565], [1.424, 2.216, 6.089], [2.521, 4.097, 4.128], [8.323, 0.933, 6.757], [9.012, 7.461, 9.563], [10.016, 9.131, 2.798], [3.514, 7.282, 1.548], [6.978, 4.088, 0.698], [9.163, 8.766, 5.537], [3.494, 0.322, 1.817]]}}, "structure_relaxed_by_dft": {"cubic_cell_side_angstrom": 10.52, "positions_angstrom": {"Al": [[7.483, 5.296, 4.609], [3.63, 1.382, 4.839], [10.478, 5.987, 5.073], [6.171, 1.376, 0.157], [9.381, 3.716, 6.868], [1.317, 3.402, 8.863], [9.411, 9.896, 8.575], [8.016, 6.78, 2.132], [1.573, 0.705, 10.269], [5.29, 3.585, 3.252], [6.186, 0.017, 2.638], [4.504, 9.38, 5.568], [5.768, 7.986, 3.648], [5.986, 6.739, 9.885], [0.304, 6.473, 1.338], [3.38, 6.117, 9.232], [3.219, 6.711, 4.715], [2.804, 8.948, 3.306], [6.997, 2.067, 4.707], [0.928, 2.738, 1.672], [8.623, 2.687, 9.226], [3.864, 8.934, 10.066], [5.358, 6.468, 6.578], [2.671, 0.302, 7.635], [8.214, 6.432, 6.992], [7.032, 9.02, 0.447], [1.168, 8.615, 8.636], [6.351, 4.447, 7.995], [1.313, 9.347, 5.426], [8.631, 1.185, 1.902], [5.36, 1.518, 7.42], [3.498, 4.183, 6.962]], "N": [[2.902, 8.523, 5.149], [4.093, 0.466, 6.487], [4.319, 6.621, 0.239], [4.977, 0.966, 1.509], [2.562, 4.651, 8.48], [6.812, 5.418, 6.393], [3.319, 9.141, 1.347], [9.252, 5.122, 4.013], [2.827, 3.06, 5.521], [7.648, 2.613, 0.233], [9.67, 7.555, 2.278], [9.134, 9.998, 6.688], [4.026, 7.371, 3.158], [9.718, 2.58, 2.302]], "O": [[5.681, 3.886, 1.603], [5.636, 8.702, 9.839], [9.043, 9.464, 4.081], [5.438, 7.882, 5.634], [10.045, 8.052, 8.359], [7.434, 7.18, 0.465], [3.252, 0.232, 3.479], [6.849, 3.75, 4.108], [8.136, 4.931, 1.621], [1.483, 0.762, 5.377], [5.036, 3.33, 7.397], [0.326, 3.333, 5.982], [1.777, 1.903, 7.719], [1.028, 9.221, 3.474], [6.498, 4.894, 9.84], [0.283, 4.743, 1.736], [2.665, 7.824, 9.093], [1.991, 3.118, 3.003], [9.785, 10.356, 1.775], [3.971, 4.65, 3.687], [8.084, 7.633, 5.775], [6.717, 1.036, 6.334], [9.667, 5.502, 6.644], [6.546, 8.781, 2.185], [2.048, 0.974, 1.403], [3.844, 5.727, 6.081], [8.64, 2.254, 5.81], [0.08, 7.886, 5.501], [10.11, 3.416, 8.545], [1.959, 6.842, 1.504], [7.326, 0.203, 0.902], [6.86, 6.56, 3.491], [3.009, 10.491, 9.368], [7.787, 6.806, 8.621], [8.454, 9.033, 9.822], [7.822, 3.523, 7.9], [5.69, 1.201, 9.047], [8.666, 1.082, 8.413], [7.447, 1.109, 3.289], [0.448, 10.123, 9.491], [1.546, 9.542, 7.215], [1.17, 2.477, 10.362], [5.509, 9.756, 4.136], [1.705, 5.554, 4.554], [5.14, 2.085, 4.256], [5.062, 6.234, 8.313], [10.036, 6.51, 10.295]], "Si": [[9.462, 4.217, 2.572], [1.418, 2.219, 6.078], [2.522, 4.095, 4.125], [8.323, 0.943, 6.757], [8.961, 7.445, 9.579], [10.025, 9.126, 2.782], [3.51, 7.265, 1.543], [6.979, 4.084, 0.695], [9.149, 8.77, 5.525], [3.496, 0.323, 1.821]]}}, "run_times": ["melt and quench on the learned potential PET-MAD-S 1.6 (with VASP's single points, to correct its pressure), 6 runs (103 atoms): 3,864 to 8,175 s each on 4 vCPUs (AMD EPYC, Intel Xeon).", "r²SCAN+rVV10 relaxation in VASP, 6 runs (103 atoms): 171 to 315 s each on 16 vCPUs (AMD EPYC, Intel Xeon).", "r²SCAN response to a field in VASP, 4 runs (103 atoms): 469 to 997 s each on 16 vCPUs (AMD EPYC, Intel Xeon).", "r²SCAN+rVV10 force constants in VASP, 4 runs (103 atoms): 338 to 977 s each on 16 vCPUs (AMD EPYC, Intel Xeon).", "r²SCAN+rVV10 elastic constants in VASP, with no result: 786 s on 16 vCPUs (AMD EPYC).", "HSE06 levels in VASP, 4 runs (103 atoms): 137 to 350 s each on 16 vCPUs (AMD EPYC).", "r²SCAN optical spectrum in VASP, 4 runs (103 atoms): 425 to 549 s each on 16 vCPUs (AMD EPYC, Intel Xeon).", "r²SCAN+rVV10 elastic constants in VASP, 5 runs (103 atoms): 556 to 834 s each on 16 vCPUs (AMD EPYC, Intel Xeon)."]}